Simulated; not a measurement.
{"formula": "ZnGaAl14", "space_group": "Amm2", "property": "electric field gradients and quadrupole couplings", "method": {"name": "r²SCAN", "program": "dft", "known_error": "In our tests on 74 crystals, 83 quadrupole couplings of various elements lay typically 10% from the measured ones, and within 25% four times in five, though small ones can be far off."}, "caution": "Some of these results are doubtful; see the notes after them.", "structure": {"cell": {"a": 9.244, "b": 5.646, "c": 9.766}, "sites": [["Zn", "2a", 0, 0, 0], ["Ga", "2a", 0, 0, 0.4989], ["Al", "2b", 0.5, 0, 0.3335], ["Al", "2b", 0.5, 0, 0.8337], ["Al", "4c", 0.2485, 0, 0.1669], ["Al", "4c", 0.2503, 0, 0.6673], ["Al", "4d", 0, 0.2495, 0.7497], ["Al", "4e", 0.5, 0.2495, 0.0837], ["Al", "8f", 0.2493, 0.249, 0.9168]], "relaxed_in": "r²SCAN", "starting_structure": "a calculated one from the Alexandria database"}, "values": {"sites": null}, "ground_state": {"method": "r²SCAN", "program": "dft", "energy_above_hull_meV_per_atom": 34, "magnetic_order": "none"}, "notes_on_the_results": {"notes": ["The gradients are for atoms at rest. Vzz is the tensor's principal value of largest size, in 10²¹ V/m², and η its asymmetry. C_Q is the size of eQVzz/h, for ²⁷Al, which has spin 5/2 and Q = +146.6 mb (Stone, IAEA, INDC(NDS)-0833, 2021). A site's number counts its element's sites in the structure's order. None is given as a value, since a gradient at Al didn't settle.", "The gradient at Al1 didn't settle, since its Vzz of about +0.08 changes by 0.07 on a coarser mesh of k-points.", "The gradient at Al2 didn't settle, since its Vzz of about −0.03 changes by 0.04 on a coarser mesh of k-points.", "At Al3, Vzz = +0.30 along its bonds to Al and Zn and η = 0.00, so ²⁷Al has C_Q = 1.05 MHz and its highest NQR line at 0.316 MHz. A coarser mesh of k-points changes it by 23%.", "At Al4, Vzz = +0.42 along its bonds to Al and Ga and η = 0.17, so ²⁷Al has C_Q = 1.49 MHz and its highest NQR line at 0.446 MHz. A coarser mesh of k-points changes it by 18%.", "At Al5, Vzz = +0.93 at 23° to its shortest bond (to Ga) and η = 0.93, so ²⁷Al has C_Q = 3.31 MHz and its highest NQR line at 0.884 MHz.", "The gradient at Al6 didn't settle, since its Vzz of about +0.11 changes by 0.05 on a coarser mesh of k-points.", "At Al7, Vzz = +0.59 at 78° to its shortest bond (to Al) and η = 0.29, so ²⁷Al has C_Q = 2.09 MHz and its highest NQR line at 0.618 MHz. A coarser mesh of k-points changes it by 8%.", "By Löwdin's projections, Al4's p orbital along the axis of Vzz holds 0.66 electrons, and the two across it 0.68 each on average; Al5's p orbital along the axis of Vzz holds 0.72 electrons, and the two across it 0.71 each on average; Al7's p orbital along the axis of Vzz holds 0.69 electrons, and the two across it 0.69 each on average. These counts move charge from anions to cations, so they compare only between sites with like neighbours, and to about 0.03 electron. In our tests an imbalance of under 0.2 electron followed the gradient poorly.", "Vzz at other sites: Zn +1.39, Ga +1.71.", "At another element's site that isn't called unsure, a coarser mesh of k-points may change the gradient by up to a quarter, or by 0.04 × 10²¹ V/m² where it is small."]}, "run_times": {"this_property": ["r²SCAN single point with electric field gradients, 2 runs (16 atoms): 9 s (360 k-points) and 13 s (847 k-points) on 16 vCPUs (AMD EPYC).", "r²SCAN single point (16 atoms, 864 k-points): 24 s on 16 vCPUs (AMD EPYC).", "Together these used 12 vCPU-minutes."]}}